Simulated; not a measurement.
{"material": "amorphous Si₄O₅N₂", "defect": "C in place of O", "method": "These results are calculated by density functional theory, in the hybrid HSE06 unless a key names another functional. The film is modelled by 6 periodic cells, with no surface, which were chosen from 32 for a low energy, a wide gap and few dangling bonds. First learned NEP potentials quenched them from the melt at about 4 K/ps and a chosen density, with springs against gas molecules, and the learned PET-MAD-S 1.6 annealed those. r²SCAN then aged each by keeping whichever of over 100 local disturbances lowered it, and r²SCAN+rVV10 relaxed it to zero stress. Plain r²SCAN then relaxed its atoms once more. Each site is a random O atom of a cell. The film only relaxes about the defect, and isn't melted or annealed with it, so an impurity that was there during growth may be bonded otherwise. Our plane-wave PAW DFT code relaxed each charge at fixed volume and spin, first in r²SCAN (500 eV) from distorted starts and from the neighbouring charges' structures, and then in HSE06 (450 eV) from the best of those, at the k-point (¼, ¼, ¼), with Γ too for the band edges. Spin–orbit coupling and zero-point motion are left out. Charged cells have Kumagai and Oba's correction, and vertical levels that of Gake et al., both in our own code, with the film's dielectric constants from perturbation theory in r²SCAN, at Γ in one to three of its cells.", "known_error": "In our tests, mostly on vacancies, H and main-group guests in oxides and nitrides, a site's thermodynamic level in HSE06 moved by 0.05 eV in VASP at the same structures (root mean square), by 0.2 in a cell four times as large, and by 0.2 with 60% more starts, which moved a mean of six sites by 0.1. Most hardly moved, and a few by 1 eV or more. Those starts moved HSE06's vertical levels by 0.4 eV, and formation energies in both HSE06 and r²SCAN by 0.2, apart from two sites in Si₃N₄. Where we compared them, HSE06's gaps of such cells lay from about 1.5 eV under measured ones (SiO₂ and AlN) to about 1 over (Nb₂O₅), so whether a level near an edge is in a real film's gap isn't settled.", "check_against_measurements": "We found no measured level of an identified defect in an amorphous nitride. In HSE06, eleven vertical levels in amorphous oxides were 0.9 eV from measured absorption, photoemission and detrapping energies (root mean square), which misses our bar of 0.6, though an absorption also has the attraction that these leave out. The error in a change was 1.2 eV, against 2.1 for predicting none. HSE06's thermodynamic levels in two silicate glasses failed against redox potentials in melts: under 80% of pairs were in order, and changes were worse than predicting none. A melt compensates each charge and these cells don't, and the errors follow the defect's charge, by about 1 eV for each unit.", "warnings": ["Some of these results are doubtful; see the notes after them."], "definitions": "A level is the Fermi level at which two relaxed charges are equal in energy, whatever barrier lies between them. A vertical level keeps the atoms of its first charge, and has no attraction between electron and hole. Each method's edges are its own highest filled and lowest empty levels of the same cell with nothing added. They can be tail states, and they and the film's own traps can lie on the miscoordinated atoms that a fast quench leaves. U is the level at which a charge gains an electron less that at which it loses one. It is given only at sites where every carrier is on or beside the defect, so its mean needn't be the difference of the mean levels. A carrier counts as spread if under about half of it lies in a sphere of 15 atoms' volume. So small a cell can't hold a shallow, hydrogen-like state. A state with no unpaired electron is spin-restricted. Each method has its own state of each charge, which is the lowest that it found, except that one with a spread carrier has to be 0.7 eV lower to count, and one with a carrier trapped elsewhere 0.5 eV. Charges that weren't tried can be lower, as the film itself can trap further carriers. A bond is any contact within 0.45 Å of the covalent radii's sum that no third atom bridges at over 80°. Formation energies have the Fermi level at the method's own valence edge, and exchange atoms with graphite and O₂ molecules. They leave out what the glass itself gained, where undoing the defect shows a gain. An atom's spin or share is that in its Voronoi cell.", "charges_tried": ["+2", "+1", "0", "−1", "−2"], "site": "6 of 6", "place_angstrom": [3.2, 2.75, 0.05], "bonds_of_the_O_that_was_there_in_r2scan": "Si at 1.62, Si at 1.63 Å", "the_host_cells_atoms_by_number_of_bonds_in_r2scan": {"N": {"2": 1, "3": 19}, "O": {"2": 50}, "Si": {"3": 1, "4": 39}}, "structure_before_relaxing_made_from_the_r2scan_host": {"lattice_angstrom": [[11.639, 0.125, -0.219], [0.125, 11.409, -0.137], [-0.219, -0.137, 11.221]], "positions_angstrom": {"N1": [8.12, 10.41, 4.03], "N2": [9.36, 0.56, 6.52], "N3": [5.11, 6.68, 9.82], "N4": [4.92, 9.62, 1.82], "N5": [10.39, 4.58, 4.05], "N6": [7.69, 3.04, 0.42], "N7": [8.94, 5.2, 1.93], "N8": [-0.1, 7.8, 9.24], "N9": [3.77, 2.01, 8.81], "N10": [6.03, 2.82, 7.15], "N11": [2.62, 10.43, 1.35], "N12": [6.72, 1.04, 2.52], "N13": [0.15, 7.5, 0.45], "N14": [10.82, 1.34, 8.37], "N15": [5.14, 2.8, 1.83], "N16": [5.77, 8.65, 4.25], "N17": [9.09, 8.79, 10.3], "N18": [6.52, 9.17, 8.76], "N19": [7.24, 10.09, 6.27], "N20": [10.32, 3.21, 6.05], "O21": [1.63, 0.79, 9.92], "O22": [9.0, 10.52, 8.47], "O23": [10.14, 2.74, 1.54], "O24": [1.78, 6.83, 2.58], "O25": [3.99, 0.15, 11.02], "O26": [11.39, 1.98, 3.76], "O27": [6.8, 8.66, 0.02], "O28": [10.94, 6.97, 2.81], "O29": [6.47, 1.94, 9.36], "O30": [1.51, 8.33, 7.02], "O31": [6.81, 4.61, 9.1], "O32": [7.72, 3.83, 5.15], "O33": [6.71, 7.11, 2.31], "O34": [9.65, 4.24, 10.77], "O35": [1.25, 3.5, 5.06], "O36": [3.26, 4.7, 9.05], "O37": [4.26, 7.05, 2.67], "O38": [3.21, 3.71, 6.64], "O39": [8.88, 7.87, 1.41], "O40": [0.13, 2.66, 10.81], "O41": [3.54, 6.96, 7.78], "O42": [8.24, 10.43, 1.23], "O43": [1.72, 5.82, 6.23], "O44": [9.09, 5.71, 6.29], "O45": [4.17, 9.08, 10.32], "O46": [1.31, 2.94, 8.44], "O47": [11.62, 4.85, 1.42], "O48": [5.34, 0.11, 7.84], "O49": [7.44, 6.06, 0.03], "O50": [4.67, 9.39, 6.62], "O51": [8.29, 7.85, 5.11], "O52": [3.16, 5.06, 4.18], "O53": [0.12, 10.09, -0.1], "O54": [5.31, 2.63, 4.48], "O55": [4.01, 0.62, 3.23], "O56": [0.45, 9.22, 2.4], "O57": [0.14, 0.42, 1.9], "O58": [3.25, 4.86, 1.61], "O59": [8.62, 7.87, 7.78], "O60": [3.39, 7.6, 5.29], "O61": [9.38, 0.69, 2.84], "O62": [10.71, 7.83, 6.32], "O63": [7.2, 1.27, 5.3], "O64": [5.22, 4.52, -0.13], "O65": [11.38, 10.12, 7.49], "O66": [0.38, 5.12, 10.25], "O67": [3.37, 9.87, 4.19], "O68": [2.34, 6.84, 10.17], "O69": [8.63, 2.96, 8.0], "Si70": [11.46, 4.39, -0.17], "Si71": [0.51, 1.89, 9.44], "Si72": [4.17, 3.78, 0.84], "Si73": [3.1, 5.95, 2.8], "Si74": [10.68, 1.49, 2.4], "Si75": [2.38, 4.53, 5.5], "Si76": [6.56, 2.73, 5.54], "Si77": [10.83, 8.68, 10.42], "Si78": [4.06, 10.2, 0.36], "Si79": [3.13, 1.33, 10.28], "Si80": [7.97, 6.51, 1.48], "Si81": [9.78, 2.12, 7.2], "Si82": [5.96, 10.03, 7.37], "Si83": [7.32, 9.12, 4.83], "Si84": [7.12, 3.17, 8.47], "Si85": [9.25, 4.4, 5.37], "Si86": [10.52, 5.41, 2.57], "Si87": [3.54, 6.28, 9.24], "Si88": [11.34, 3.29, 4.67], "Si89": [5.46, 8.11, 2.62], "Si90": [0.43, 7.6, 2.13], "Si91": [8.14, 11.36, 5.52], "Si92": [6.05, 5.34, 10.33], "Si93": [9.06, 3.79, 0.85], "Si94": [4.32, 8.9, 5.12], "Si95": [8.29, 9.09, 8.79], "Si96": [2.52, 7.18, 6.57], "Si97": [2.87, 3.36, 8.21], "Si98": [8.32, 9.03, 0.45], "Si99": [0.73, 6.69, 10.3], "Si100": [0.03, 8.41, 7.64], "Si101": [8.13, 11.3, 2.59], "Si102": [9.18, 7.32, 6.36], "Si103": [0.88, 10.41, 1.33], "Si104": [5.59, 8.34, 9.97], "Si105": [10.26, 11.23, 7.73], "Si106": [6.69, 2.3, 1.39], "Si107": [5.2, 1.7, 3.16], "Si108": [5.31, 1.65, 8.22], "Si109": [3.7, 10.49, 2.74], "C110": [3.2, 2.75, 0.05]}}, "gap_in_hse06_ev": 5.7, "gap_in_r2scan_ev": 4.69, "levels": [{"charges": "+2/+1", "above_valence_edge_in_hse06_ev": 0.71, "below_conduction_edge_in_hse06_ev": 4.99, "above_valence_edge_in_r2scan_ev": -0.07}, {"charges": "+1/0", "above_valence_edge_in_hse06_ev": 1.45, "below_conduction_edge_in_hse06_ev": 4.25, "above_valence_edge_in_r2scan_ev": 0.68}, {"charges": "0/−1", "above_valence_edge_in_hse06_ev": 3.66, "below_conduction_edge_in_hse06_ev": 2.04, "above_valence_edge_in_r2scan_ev": 2.97}, {"charges": "−1/−2", "above_valence_edge_in_hse06_ev": 4.88, "below_conduction_edge_in_hse06_ev": 0.82, "above_valence_edge_in_r2scan_ev": 4.23}], "vertical_levels": [{"from_charge": "+2", "to_charge": "+1", "above_valence_edge_in_hse06_ev": 2.15, "below_conduction_edge_in_hse06_ev": 3.55}, {"from_charge": "+1", "to_charge": "+2", "above_valence_edge_in_hse06_ev": -0.93, "below_conduction_edge_in_hse06_ev": 6.63, "notes_on_hse06": ["Here it lies within the valence band."]}, {"from_charge": "+1", "to_charge": "0", "above_valence_edge_in_hse06_ev": 3.65, "below_conduction_edge_in_hse06_ev": 2.05}, {"from_charge": "0", "to_charge": "+1", "above_valence_edge_in_hse06_ev": -0.34, "below_conduction_edge_in_hse06_ev": 6.04, "notes_on_hse06": ["Here it lies within the valence band."]}, {"from_charge": "0", "to_charge": "−1", "above_valence_edge_in_hse06_ev": 4.85, "below_conduction_edge_in_hse06_ev": 0.85}, {"from_charge": "−1", "to_charge": "0", "above_valence_edge_in_hse06_ev": 2.41, "below_conduction_edge_in_hse06_ev": 3.29}, {"from_charge": "−1", "to_charge": "−2", "above_valence_edge_in_hse06_ev": 6.32, "below_conduction_edge_in_hse06_ev": -0.62, "notes_on_hse06": ["Here it lies within the conduction band."]}, {"from_charge": "−2", "to_charge": "−1", "above_valence_edge_in_hse06_ev": 3.71, "below_conduction_edge_in_hse06_ev": 1.99}], "u_by_charge_in_hse06_ev": {"+1": 0.75, "0": 2.2, "−1": 1.22}, "states_in_hse06": [{"charge": "+2", "unpaired_electrons": 0, "carriers": "on or beside the defect", "lowest_of_the_charges_tried_at_fermi_levels": "below 0.71 eV", "formation_energy_in_r2scan_ev": 7.54, "correction_included_in_hse06_ev": 1.37, "bonds_of_the_added_C": "O at 1.26, Si at 1.94, Si at 1.96 Å", "new_bonds_between_anions": ["O40–C110 at 1.26 Å"], "other_minima": [{"uncorrected_energy_over_this_in_hse06_ev": 0.47, "unpaired_electrons": 0}, {"uncorrected_energy_over_this_in_hse06_ev": 0.86, "unpaired_electrons": 2}], "unpaired_electrons_tried_in_either_method": [0, 2], "starts": {"HSE06": 3, "r²SCAN": 17}, "largest_force_ev_per_angstrom": 0.031, "relaxed_positions_of_atoms_that_moved_over_0.15_angstrom": {"N6": [7.87, 3.06, 0.37], "N7": [9.12, 5.2, 1.76], "N12": [6.82, 1.13, 2.45], "N14": [10.73, 1.26, 8.24], "N15": [5.16, 2.74, 1.65], "O21": [1.55, 0.61, 9.69], "O23": [10.22, 2.7, 1.8], "O26": [11.31, 1.87, 3.98], "O34": [10.23, 3.77, 10.89], "O40": [1.28, 2.93, 11.36], "O47": [11.81, 4.87, 1.7], "O54": [5.32, 2.73, 4.35], "O57": [0.3, 0.47, 2.02], "O61": [9.49, 0.46, 2.77], "O66": [0.56, 5.16, 10.43], "Si70": [11.87, 4.46, 0.15], "Si71": [0.6, 1.55, 8.85], "Si74": [10.75, 1.39, 2.55], "Si79": [3.03, 1.19, 10.18], "Si81": [9.64, 2.09, 7.13], "Si93": [9.3, 3.68, 0.87], "Si105": [10.11, 11.14, 7.6], "Si106": [6.78, 2.34, 1.26], "C110": [2.74, 2.83, 0.06]}}, {"charge": "+1", "unpaired_electrons": 1, "carriers": "on or beside the defect", "lowest_of_the_charges_tried_at_fermi_levels": "above 0.71 eV and below 1.45 eV", "formation_energy_in_r2scan_ev": 7.47, "correction_included_in_hse06_ev": 0.36, "bonds_of_the_added_C": "N at 1.42, Si at 1.80, Si at 1.86 Å", "new_bonds_between_anions": ["N15–C110 at 1.42 Å"], "atoms_with_most_spin": [{"atom": "C110", "spin": 0.75}], "unpaired_electrons_tried_in_either_method": [1, 3], "starts": {"HSE06": 2, "r²SCAN": 19}, "largest_force_ev_per_angstrom": 0.029, "relaxed_positions_of_atoms_that_moved_over_0.15_angstrom": {"N4": [4.87, 9.45, 1.82], "N15": [4.92, 2.26, 1.41], "O25": [4.01, -0.11, 10.91], "O33": [6.64, 6.99, 2.15], "O35": [1.24, 3.38, 5.27], "O36": [3.29, 4.6, 9.64], "O37": [4.26, 6.93, 2.8], "O38": [3.16, 3.95, 6.86], "O41": [3.32, 6.56, 7.84], "O43": [1.58, 5.86, 6.06], "O45": [4.13, 8.92, 10.33], "O49": [7.65, 6.2, -0.16], "O52": [3.0, 4.92, 4.08], "O54": [5.36, 2.62, 4.24], "O55": [4.08, 0.43, 3.33], "O58": [3.1, 5.09, 1.35], "O60": [3.5, 7.44, 5.42], "O64": [5.44, 4.84, 0.1], "O67": [3.37, 9.67, 4.2], "Si72": [3.92, 4.35, 0.19], "Si78": [4.03, 10.03, 0.37], "Si79": [3.22, 1.19, 10.35], "Si92": [6.2, 5.45, 10.26], "Si106": [6.61, 2.17, 1.17], "Si107": [5.18, 1.54, 3.0], "Si109": [3.69, 10.34, 2.77], "C110": [3.91, 2.56, 0.45]}}, {"charge": "0", "unpaired_electrons": 2, "carriers": "on or beside the defect", "lowest_of_the_charges_tried_at_fermi_levels": "above 1.45 eV and below 3.66 eV", "formation_energy_in_r2scan_ev": 8.16, "bonds_of_the_added_C": "Si at 1.79, Si at 1.80 Å", "atoms_with_most_spin": [{"atom": "C110", "spin": 1.63}], "unpaired_electrons_tried_in_either_method": [0, 2], "starts": {"HSE06": 1, "r²SCAN": 18}, "largest_force_ev_per_angstrom": 0.023, "relaxed_positions_of_atoms_that_moved_over_0.15_angstrom": {"O21": [1.56, 0.68, 9.8], "O25": [3.94, 0.03, 10.92], "O37": [4.21, 7.16, 2.77], "O58": [3.32, 4.98, 1.69], "Si72": [4.21, 3.9, 0.93], "Si79": [3.05, 1.2, 10.19]}}, {"charge": "−1", "unpaired_electrons": 1, "carriers": "on or beside the defect", "lowest_of_the_charges_tried_at_fermi_levels": "above 3.66 eV and below 4.88 eV", "formation_energy_in_r2scan_ev": 11.13, "correction_included_in_hse06_ev": 0.34, "bonds_of_the_added_C": "Si at 1.74, Si at 1.74 Å", "atoms_with_most_spin": [{"atom": "C110", "spin": 0.78}], "unpaired_electrons_tried_in_either_method": [1], "starts": {"HSE06": 2, "r²SCAN": 14}, "largest_force_ev_per_angstrom": 0.024, "relaxed_positions_of_atoms_that_moved_over_0.15_angstrom": {"O21": [1.58, 0.67, 9.81], "O37": [4.2, 7.19, 2.8], "O58": [3.41, 4.96, 1.74], "C110": [3.01, 2.94, -0.13]}}, {"charge": "−2", "unpaired_electrons": 0, "lowest_of_the_charges_tried_at_fermi_levels": "above 4.88 eV", "formation_energy_in_r2scan_ev": 15.36, "correction_included_in_hse06_ev": 1.36, "bonds_of_the_added_C": "Si at 1.72, Si at 1.74, Si at 1.99 Å", "other_minima": [{"uncorrected_energy_over_this_in_hse06_ev": 0.35, "unpaired_electrons": 0}], "unpaired_electrons_tried_in_either_method": [0], "starts": {"HSE06": 2, "r²SCAN": 7}, "largest_force_ev_per_angstrom": 0.035, "relaxed_positions_of_atoms_that_moved_over_0.15_angstrom": {"N9": [3.66, 1.7, 8.52], "N15": [5.03, 2.7, 1.65], "O21": [1.56, 0.66, 9.86], "O27": [6.85, 8.83, 0.03], "O29": [6.31, 2.06, 9.32], "O35": [1.19, 3.65, 5.17], "O36": [3.55, 4.86, 8.87], "O37": [4.24, 7.05, 2.82], "O38": [3.13, 3.65, 6.86], "O41": [3.47, 7.31, 7.97], "O42": [8.42, 10.51, 1.2], "O43": [1.81, 5.88, 6.43], "O48": [5.67, 0.15, 7.75], "O49": [7.59, 6.2, -0.11], "O52": [3.16, 5.08, 4.37], "O58": [3.34, 4.8, 1.77], "O61": [9.36, 0.8, 2.97], "O64": [5.35, 4.81, 0.13], "O68": [2.39, 6.76, 10.29], "Si72": [4.1, 3.84, 0.66], "Si73": [3.12, 5.87, 2.94], "Si75": [2.42, 4.52, 5.75], "Si97": [2.88, 3.32, 8.67], "Si106": [6.6, 2.28, 1.23], "C110": [3.18, 3.11, -0.6]}}], "notes_on_the_results": {"warnings": ["HSE06 often shares a hole between two O in silica, as at five of our six sites of Al there, where spin resonance finds it on one."]}}